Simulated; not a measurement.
{"property": "binding of a point defect to a dislocation", "host": "GaAs", "host_structure": "zinc-blende", "dislocation": "90° Shockley partial", "burgers_vector": "1/6⟨112⟩, 2.31 Å long", "line": "⟨110⟩", "glide_plane": "{111}", "core": "As core", "form": "glide set, with the double-period reconstruction", "defect": "Cr in place of Ga", "series": ["Substitutes for Ga, and its vacancy, at the 90° Shockley partial (As core; double period) in GaAs, by defect", "Cr in place of Ga at the dislocations of GaAs, by dislocation"], "definition": "The defect's energy in the perfect crystal less that at its best place found at the core, each over the same cell without it, so that a positive value means attraction. The defect is defined by the atoms added and removed, and may take any shape. The main value has the Fermi level at the middle of each method's own gap, and on each side the charge that HSE06 makes stable there, among those found. The cores' own bands keep their filling.", "cell": "A periodic cell of 576 atoms, 16.0 Å long along the line, has two straight dislocations of opposite sign, joined by a ribbon of intrinsic stacking fault. Each lies 20 Å from the nearest other, and the cell was strained to cancel its mean stress, except along the line. The two cores are chemically unlike, and can carry opposite charges, which shifts each one's electrostatic potential. One dislocation takes the defect.", "method": "Plane-wave PAW DFT in our DFT code, at 0 K, with no vibrations or spin–orbit coupling. Every run has a cutoff of 330 eV (the middle of its fade, and below the program's default for many elements), with our DFT code's larger frozen core for As, and Gaussian smearing of 0.01 eV. r²SCAN relaxed the structures, at its own lattice. The values in HSE06 and a dielectric-dependent r²SCAN hybrid (8.6% exact exchange, which is 1/ε∞ in r²SCAN) are single points on those. Each supercell's energy follows our DFT code's search for lower electronic states, magnetic ones included. The reference is a perfect supercell of 576 atoms with the same length along the line. Forces are under 0.02 eV/Å, at the k-point (¼, ¼, ¼). Charged cells have Kumagai and Oba's correction, with r²SCAN's static permittivity (a mean of 13.7), and the two cells are aligned by the potential at the atoms farthest from the cores. A charge counts only where our own test finds its carriers bound to the defect, and not spread through the cell or along a core. A carrier that only a hybrid's own relaxation would trap is missed.", "search": "At the core the learned potential PET-OMat made 65 relaxations, from unlike sites and from random leaps. At each charge of the main search another learned potential relaxed 45 starts. DFT relaxed 19 structures: the lowest of those and some sites picked for their strain or bonding, and at other charges its own lowest and some with a bond opened. The perfect crystal was searched likewise, with 5 in DFT.", "known_errors": "This kind of calculation missed its small check against measurements. In Si, r²SCAN binds neutral O 44% and neutral B 90% more strongly than measured, and neutral Au 53% more weakly, though measurements average over sites. A weaker check of sites, mostly against images of nitride alloys, passed with 9 of 10: in eight cases in GaN, AlN and diamond (four from one experiment) r²SCAN puts the solute on the observed side of the core, as its size alone would, and in GaN it picks the dislocation that gathers more Al, but not the one that gathers more Mg. Binding energies in other hosts, and the charge levels, are unchecked. In 15 repeats, a cell with 1.8 times the atoms changed r²SCAN's binding by 0.025 eV (3%) on average, and by up to 0.08 eV (20%) for a charged dopant in GaAs. In 5, a longer line changed it by 0.016 eV (1%) on average. In 29 random cases, two searches from different seeds, one twice as wide and neither with exchanges of atoms, gave main values within 0.05 eV in 25. For a vacancy and an interstitial in SiC they differed by 0.6 and 0.7 eV (19 and 66%). In 6 cases the energy at some charge differed by over 0.1 eV, so the other charges and the levels are less sure. On 67 bindings in 14 semiconductors, r²SCAN in VASP differed by 0.024 eV (2%) on average, and at most by 0.18 eV (43%), for Cu in InP. That leaves out five in which VASP ended in another spin state, and those in which it gave no value. In 58 tests of r²SCAN, PBEsol and RPBE on small cells, these settings gave forces within 0.5% of those at 600 eV with the default cores.", "doubts": ["A charged defect's binding here includes the electrostatic potential of a charged line, which depends on the distance to the other core, and in a real crystal on its screening."], "charge": {"at_the_core": -1, "in_the_perfect_crystal": -1}, "binding_energy_eV": {"r²SCAN": 1.25, "HSE06": 1.31, "dielectric-dependent r²SCAN hybrid": 1.29}, "agreement": "All find attraction. They span 0.06 eV, or 5% of their mean size.", "by_charge": {"+1": {"r²SCAN at the core": "leaves holes in a band", "r²SCAN in the perfect crystal": "4 As at 2.43 Å, 2.0 μB"}, "0": {"r²SCAN at the core": "4 As at 2.42–2.48 Å, 3.0 μB, and metastable, as freeing carriers to a band gains 0.08 eV", "r²SCAN in the perfect crystal": "4 As at 2.44–2.46 Å, 3.0 μB"}, "−1": {"r²SCAN at the core": "4 As at 2.44–2.55 Å, 4.0 μB", "r²SCAN in the perfect crystal": "4 As at 2.46–2.48 Å, 4.0 μB", "binding_eV": {"r²SCAN": 1.25, "HSE06": 1.31}}, "−2": {"r²SCAN at the core": "4 As at 2.36–2.59 Å, 3.0 μB, but not stable while the clean core is neutral, so the core itself may hold these carriers", "r²SCAN in the perfect crystal": "4 As at 2.47 Å, 5.0 μB, and metastable, as freeing carriers to a band gains 0.27 eV"}, "−3": {"r²SCAN at the core": "5 As at 2.43–2.91 Å, 4.0 μB, but not stable while the clean core is neutral, so the core itself may hold these carriers", "r²SCAN in the perfect crystal": "not calculated"}}, "charge_levels": {"about": "Transitions between the charges that count, in eV above the perfect crystal's valence edge, so with no shallow, hydrogen-like ones. HSE06 has only the charges that r²SCAN makes stable in or near its gap, at the core or in the crystal. The core's are given only within the window in which the clean core stays neutral, as judged by the clean array's bands and by opening a bond to trap two carriers. Here it's narrowed by a deeper trap, which separate runs found by relaxing a guest's charged form without the guest.", "r²SCAN": {"crystal's_gap": 0.96, "in_the_perfect_crystal": {"+1/0": 0.17, "0/−1": 0.65}, "window": [0.2, 0.51], "at_the_core": "none found", "binding_eV_with_the_Fermi_level_at_the_window's_ends": [0.8, 1.11]}, "HSE06": {"crystal's_gap": 1.36, "in_the_perfect_crystal": {"+1/0": 0.09, "0/−1": 0.62}, "window": [0.25, 0.78], "at_the_core": "none found", "binding_eV_with_the_Fermi_level_at_the_window's_ends": [0.94, 1.31]}}, "by_place": {"about": "r²SCAN's binding at each unlike place that it relaxed, with the charge 0 there and in the perfect crystal. It leaves out 3 where the defect didn't hold that charge or the other dislocation changed, which may be lower.", "columns": ["x from the core's middle (Å)", "y", "the clean site's volume (% over the crystal's)", "nearest atoms", "binding (eV)"], "rows": [[0.2, -2.8, -0.6, "4 As at 2.42–2.48 Å", 0.52], [-2.0, -6.3, -3.8, "4 As at 2.41–2.42 Å", 0.08], [-11.4, -9.3, 0.1, "4 As at 2.44–2.46 Å", 0.04, "between the dislocations"]]}, "structures_in_r²SCAN": {"about": "Of the main states. Atoms are given in Å from the guest, with z along the line, and at the core y normal to {111}. The crystal's nearest neighbours are 2.45 Å apart. A Löwdin charge depends on its basis, and suits only a comparison of the two places.", "clean_core": {"period_ang": 8.02, "in_8.02_ang_of_line": {"rings_of_3_4_5_or_7_atoms": {"5": 4, "7": 8}, "atoms_without_their_four_usual_neighbours": {"As bonded to 1 As and 3 Ga": 4}}, "shortest_and_longest_bonds_ang": {"Ga–As": [2.39, 2.58], "As–As": [2.51, 2.51]}, "least_and_greatest_bond_angle_deg": [94, 133]}, "at_the_core": {"ang_from_the_core's_middle": 0.7, "side": "level with its middle", "clean_site's_Voronoi_volume_percent_over_the_crystal's": 3.0, "clean_site's_neighbours": {"As": 4}, "electron's_potential_energy_at_the_clean_site_over_the_far_atoms'_eV": -0.47, "nearest_atoms": "4 As at 2.44–2.55 Å", "ang_off_its_site": 0.07, "host_atoms_that_moved_over_0.3_bonds": 0, "Lowdin_charge_e": 0.82, "moment_added_to_the_cell_muB": 4.0, "guest's_Hirshfeld_moment_muB": 3.65, "charge_correction_eV": 0.05, "atoms": ["Cr 0.00 0.00 0.00", "As 1.24 -0.95 -1.88", "As -2.21 -1.02 -0.53", "As 0.81 2.35 -0.40", "As -0.02 -0.98 2.35", "Ga -0.41 3.16 1.57", "Ga -3.38 -0.07 1.38", "As 3.56 -0.99 -0.79", "Ga 0.55 -3.37 1.77", "Ga -0.40 3.19 -2.39", "As -2.86 2.37 1.50", "Ga -3.12 -0.05 -2.55", "Ga 0.77 -3.37 -2.30", "As -2.30 -1.07 3.32", "Ga 1.44 0.01 3.99", "Ga -2.65 -3.40 -0.49", "Ga 1.50 0.03 -4.13"]}, "in_the_perfect_crystal": {"nearest_atoms": "4 As at 2.46–2.48 Å", "ang_off_its_site": 0.06, "host_atoms_that_moved_over_0.3_bonds": 0, "Lowdin_charge_e": 0.86, "moment_added_to_the_cell_muB": 4.0, "guest's_Hirshfeld_moment_muB": 3.57, "charge_correction_eV": 0.05, "atoms": ["Cr 0.00 0.00 0.00", "As 1.15 -0.86 -2.00", "As -2.31 -0.86 -0.12", "As 1.25 -0.86 1.95", "As 0.03 2.48 -0.05", "Ga -3.43 -0.04 1.90", "Ga 0.07 -0.04 3.93", "Ga -1.12 3.28 1.93", "Ga 3.45 -0.04 -2.03", "Ga 0.03 -0.04 -4.01", "Ga 2.31 3.28 -0.03", "Ga -1.13 3.28 -2.03", "Ga 1.21 -3.28 1.98", "Ga -2.32 -3.28 -0.06", "Ga 3.52 -0.04 2.00", "Ga -3.49 -0.04 -2.06", "Ga 1.18 -3.29 -2.05"]}}, "run_times": ["r²SCAN relaxation of the host alone in the dipole's cell, with a search for lower electronic states, in our DFT code (576 atoms): 49 s on one H100.", "a search of a defect's sites and shapes, with the learned potential PET-OMat, 2 runs (576 atoms): 223 to 266 s each on 16 vCPUs (AMD EPYC).", "r²SCAN relaxation of the defect in the dipole's cell, with a search for lower electronic states, in our DFT code, 16 runs (576 atoms): 83 to 151 s each on one H200.", "r²SCAN relaxation of the defect in the dipole's cell, with a search for lower electronic states, in our DFT code, 3 runs (576 atoms): 103 to 157 s each on one H100.", "relaxations with a learned potential, and not DFT, 9 runs (576 atoms): 5 to 13 s each on one shared H100.", "r²SCAN relaxation of the host after the guest has left, in the dipole's cell, with a search for lower electronic states, in our DFT code, 2 runs (576 atoms): 68 to 71 s each on one H100.", "HSE06 single point of the defect in the dipole's cell, with a search for lower electronic states, in our DFT code, 2 runs (576 atoms): 250 to 275 s each on one H100.", "HSE06 single point of the host alone in the dipole's cell, with a search for lower electronic states, in our DFT code (576 atoms): 87 s on one H200.", "HSE06 single point of the defect in the dipole's cell, with a search for lower electronic states, in our DFT code, 2 runs (576 atoms): 123 to 351 s each on one H200.", "r²SCAN relaxation of carriers that the clean core traps, in the dipole's cell, with a search for lower electronic states, in our DFT code, 2 runs (576 atoms): 57 to 72 s each on one H200.", "HSE06 single point of carriers that the clean core traps, in the dipole's cell, with a search for lower electronic states, in our DFT code (576 atoms): 92 s on one H200.", "dielectric-dependent r²SCAN hybrid single point of the defect in the dipole's cell, with a search for lower electronic states, in our DFT code (576 atoms): 328 s on one H200.", "dielectric-dependent r²SCAN hybrid single point of the host alone in the dipole's cell, with a search for lower electronic states, in our DFT code (576 atoms): 120 s on one H200.", "r²SCAN relaxation of the host alone in the perfect supercell, with a search for lower electronic states, in our DFT code (576 atoms): 41 s on one H100.", "r²SCAN relaxation of the defect in the perfect supercell, with a search for lower electronic states, in our DFT code, 5 runs (576 atoms): 138 to 181 s each on one H200.", "HSE06 single point of the defect in the perfect supercell, with a search for lower electronic states, in our DFT code, 3 runs (576 atoms): 120 to 516 s each on one H200.", "HSE06 single point of the host alone in the perfect supercell, with a search for lower electronic states, in our DFT code (576 atoms): 87 s on one H200.", "HSE06 single point of the defect in the perfect supercell, with a search for lower electronic states, in our DFT code (576 atoms): 365 s on one H100.", "dielectric-dependent r²SCAN hybrid single point of the defect in the perfect supercell, with a search for lower electronic states, in our DFT code (576 atoms): 450 s on one H200.", "dielectric-dependent r²SCAN hybrid single point of the host alone in the perfect supercell, with a search for lower electronic states, in our DFT code (576 atoms): 114 s on one H200."]}